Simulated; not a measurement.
{"formula": "Mg3BiN", "space_group": "Pm-3m", "property": "band gap under pressure", "method": {"name": "r²SCAN, from cells of slightly less and more volume with the shape and atoms relaxed, at 0 K", "program": "dft", "known_error": "In our tests of r²SCAN on nine mostly stiff crystals without moments, the gap's dE/d ln V was on average 1.0 eV from the measured one and its dE/dP 7 meV per GPa, though a soft crystal's error per GPa can be many times that."}, "notes": ["The slopes leave out spin–orbit coupling, which can change them.", "The remaining notes are on the crystal's structure and ground state.", "Without spin–orbit coupling, the gap in r²SCAN of a compound of Pb, Bi or Po can be far wider than the real one, as it is in PbTe and Bi₂Te₃.", "With spin–orbit coupling a gap in r²SCAN is usually too narrow, so it needn't be nearer the real one than the gap without."], "caution": "Some of these results are doubtful; see the notes after them.", "values": {"gap_slope_with_pressure_meV_per_GPa": 30.3, "gap_slope_with_log_volume_eV": -2.45, "least_direct_gap_slope_with_log_volume_eV": null, "hydrostatic_bulk_modulus_GPa": 80.8}, "structure": {"cell": {"a": 4.396}, "sites": [["Mg", "3c", 0, 0.5, 0.5], ["Bi", "1a", 0, 0, 0], ["N", "1b", 0.5, 0.5, 0.5]], "relaxed_in": "r²SCAN", "starting_structure": "a calculated one from the Open Quantum Materials Database"}, "ground_state": {"method": "r²SCAN", "program": "dft", "energy_above_hull_meV_per_atom": 0, "band_gap_eV": 1.12, "band_gap_with_spin_orbit_eV": 0.71, "magnetic_order": "none"}, "notes_on_the_results": {"notes": ["With 2% less and more volume (steps of 0.02 in ln V), and the shape and atoms relaxed, the pressure changes by +1.68 and −1.55 GPa, which is a bulk modulus of 80.8 GPa.", "The r²SCAN gap changes by +49 meV when squeezed and by −48 meV when stretched, so dE/d ln V is −2.45 eV and dE/dP is 30.3 meV per GPa.", "The least direct gap changes by −3 meV when squeezed and by −25 meV when stretched. Those make no single slope. The squeezed side alone gives a dE/d ln V of 0.16 eV and the stretched side −1.25, and neither counts as a result."]}, "run_times": {"this_property": ["r²SCAN relaxation in a fixed cell, 3 runs (5 atoms, 500 k-points, 1 step): 5 s each on 4 vCPUs (AMD EPYC), summing to 15 s.", "r²SCAN single point with band energies, 3 runs (5 atoms, bands at 19 k-points): from 4 s (108 k-points) to 5 s (5×5×5 k-mesh) on 4 vCPUs (AMD EPYC), summing to 14 s.", "Together these used 1.9 vCPU-minutes."]}}